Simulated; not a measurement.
{"fragment": "N", "formula": "N", "face": "Co(0001)", "about": "Part of a network of reactions for the thermal atomic layer deposition of Co on itself. The slab was cut from the crystal at rev-vdW-DF2's lattice (a = 2.478, c = 4.003 Å), and is 6.0 Å thick, with its lowest 50% of atoms held. It's a magnet in rev-vdW-DF2, with up to 1.7 μB on an atom, and the learned potentials that proposed its structures take no spin. In rev-vdW-DF2's tests of this slab with Cl, CO and an adatom, a finer k-mesh than the energies' moved an energy of adsorption by up to 0.02 eV (1.2%), a wider cell (where the site was the same) by 0.01 eV (0.7%), and more held layers by 0.02 eV (0.9%), where the percentages are of those energies' mean size. r²SCAN+rVV10 makes the clean slab a stronger magnet than rev-vdW-DF2 does (1.80 μB an atom against 1.67), and can stand apart on it: counted from CH₄ and H₂, it puts a C atom 0.67 eV higher, against at most 0.13 on the pure metals without spin.", "method": "Plane-wave PAW DFT. rev-vdW-DF2 made the structures and vibrations, from starts that learned potentials proposed, and r²SCAN+rVV10, optB88-vdW and RPBE are single points on those structures. optB88-vdW is close kin to rev-vdW-DF2, so their agreement shows little, and RPBE has no dispersion, so it binds large fragments too weakly. A star marks what is adsorbed. Each fragment is alone in its cell on a clean face, where a film that grows is crowded and rough. Energies are electronic, with no zero-point energy unless they say so. The slab is Co64, with its lowest 32 atoms held, in a cell of 0.85 nm² by 20 Å, with a dipole correction. Its k-mesh is 2×2 shifted for structures and 3×3 shifted for energies, which are extrapolated from a Gaussian smearing of 0.2 eV. Each energy had a search for lower electronic states. rev-vdW-DF2's also tested for a magnet, and the other methods have spin only where it found one. Free molecules and solids were relaxed in rev-vdW-DF2 too, in cells and meshes of their own, and each method has one cutoff for them and the slab. Atoms count as bonded within 1.22 times the sum of their covalent radii plus 0.1 Å, and hollows of different stacking aren't told apart. Wavenumbers are with the slab held still, so by the reduced mass the stretch of a bond to one of its atoms is too low, by up to about half where that atom is much the lighter.", "search": "The learned potential PET-MAD relaxed 32 starts, which were made by docking it at random sites. Another learned potential relaxed 48 more starts. DFT relaxed 2 of the proposed structures.", "known_errors": ["Against 9 binding energies of H, O and small molecules on Ru, Rh and Ir, derived from measurements, the mean absolute error was 0.33 eV (29% of the mean size) in rev-vdW-DF2, 0.49 (43%) in r²SCAN+rVV10, 0.33 (29%) in optB88-vdW and 0.29 (25%) in RPBE. In rev-vdW-DF2, all of them were too strong. RPBE's error is mostly that of NH₃ and two alkanes, which it binds too weakly or not at all. In rev-vdW-DF2, 7 differences between them of over 0.2 eV (0.61 on average) were 25% off, and 100% had the right sign. So rev-vdW-DF2 missed our pass mark (0.2 eV and 25%, with differences under 50% off and 85% right in sign). Trends between faces are barely tested. No measured case had a halogen, a precursor or a large ligand, or was on Mo or a compound.", "A random 75 early fragments were searched again, about three times as hard and from another seed. In rev-vdW-DF2 that found a state over 0.1 eV lower (3% of a mean formation energy) in 6 of them, by at most 0.8 eV. The larger ones among them had had about 50 to 65 starts on PET-MAD, where later ones have 112."], "formation_energy_eV": {"reaction": "NH3(g) → N* + 1.5 H2(g)", "rev-vdW-DF2": 0.26, "r²SCAN+rVV10": 0.83, "optB88-vdW": 0.24, "RPBE": 0.83, "range": "0.59 eV, 109% of their mean size (0.59 eV without RPBE)", "signs": "agree"}, "in_rev-vdW-DF2": {"bonded": "N to 3 Co", "bonds_to_the_slab_Å": {"N1–Co(s)": [1.75, 1.75, 1.76]}, "bader_charge_e": -0.86, "work_function_eV": {"clean": 5.21, "with_it": 5.29}, "d_band_centre_of_the_bonded_atoms_when_clean_eV": -1.39, "moment_of_the_cell_μB": {"clean": 106.89, "with_it": 104.36}, "largest_move_of_a_slab_atom_Å": 0.09, "wavenumbers_cm-1": "476 490 540", "poses_and_their_eV_above_it_on_the_structures_mesh": [["N to 3 Co", 0.0], ["N to 3 Co", 0.24]], "structure_Å": "N1 0.00 0.00 0.98; Co(s) -1.28 -0.75 0.06; Co(s) 0.01 1.49 0.06; Co(s) 1.30 -0.75 0.06"}, "run_times": ["a search for a fragment's poses with the learned potential PET-MAD (65 atoms): 99 s on 16 vCPUs (Intel Xeon).", "relaxations with a learned potential, and not DFT (65 atoms): 4 s on one shared H100.", "rev-vdW-DF2 relaxation of a slab, 3 runs (64 to 65 atoms): 82 to 156 s each on 16 vCPUs (AMD EPYC, Intel Xeon).", "rev-vdW-DF2 single point on a slab, with a search for lower electronic states, 3 runs (64 to 65 atoms): 163 to 186 s each on 16 vCPUs (AMD EPYC, Intel Xeon).", "r²SCAN+rVV10 single point on a slab, with a search for lower electronic states, 2 runs (64 to 65 atoms): 273 to 1,052 s each on 16 vCPUs (AMD EPYC, Intel Xeon).", "optB88-vdW single point on a slab, with a search for lower electronic states, 2 runs (64 to 65 atoms): 120 to 126 s each on 16 vCPUs (AMD EPYC).", "RPBE single point on a slab, with a search for lower electronic states, 2 runs (64 to 65 atoms): 243 to 286 s each on 16 vCPUs (Intel Xeon).", "rev-vdW-DF2 force constants of an adsorbate by finite differences in the DFT code (65 atoms): 416 s on 16 vCPUs (Intel Xeon)."]}